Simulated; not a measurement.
{"formula": "Ni6SiS2", "space_group": "I4mm", "property": "plasma frequency and Fermi velocity", "method": {"name": "r²SCAN", "program": "The DFT code and BoltzTraP2 26.3.1", "known_error": "In our tests on 28 metals, its plasma frequencies missed the measured ones by 13% in the median and were mostly too high, most of all in the magnets Fe and FeSn, at 1.7 and 2.6 times the measured."}, "notes": ["BoltzTraP2 interpolated the bands from 2318 irreducible k-points. The sums over the Fermi surface are at 300 K, without spin–orbit coupling, averaged over magnetic domains. The plasma frequency is Drude's, unscreened. All electrons are taken to have one mean free path λ, which isn't calculated. Correlations that make electrons heavier are left out.", "These are the figures of the magnetic order that is given, and can change much with that order."], "caution": "The crystal's structure or ground state is in some doubt; see the notes after the results.", "values": {"plasma_frequency_eV": 2.15, "rms_fermi_velocity_1e5_m_per_s": 2.2, "resistivity_times_mean_free_path_1e-16_ohm_m2": 26.2, "lowest_plasma_frequency_eV": 0.86, "highest_plasma_frequency_eV": 2.56, "resistivity_times_mean_free_path_along_best_axis_1e-16_ohm_m2": 18.6, "resistivity_times_mean_free_path_along_worst_axis_1e-16_ohm_m2": 140}, "structure": {"cell": {"a": 3.484, "c": 17.706}, "sites": [["Ni", "2a", 0, 0, 0], ["Ni", "2a", 0, 0, 0.292], ["Ni", "4b", 0, 0.5, 0.0973], ["Ni", "4b", 0, 0.5, 0.4022], ["Si", "2a", 0, 0, 0.4981], ["S", "2a", 0, 0, 0.1723], ["S", "2a", 0, 0, 0.8188]], "relaxed_in": "r²SCAN", "starting_structure": "a calculated one, made by putting other elements into a structure from the Materials Project or the Crystallography Open Database and relaxing it with the learned potential PET-OMat"}, "ground_state": {"method": "r²SCAN", "program": "dft", "energy_above_hull_meV_per_atom": 39, "magnetic_order": "antiferromagnetic"}, "notes_on_the_results": {"notes": ["The plasma frequency is 2.56 eV in the ab plane and 0.86 along c, with a root mean square of 2.15. On their own k-mesh, these sums have 0.44 states per eV and atom at the Fermi level.", "The resistivity times λ is 18.6 × 10⁻¹⁶ Ω m² in the ab plane and 140 along c, with a harmonic mean of 26.2.", "The remaining notes are on the crystal's structure and ground state.", "Only some starts reach its moments, and DFT often gives such a metal moments that the real one lacks, so this one's may not be real."]}, "run_times": {"this_property": ["r²SCAN single point with band energies, 15 runs (18 atoms, 400 k-points, spin-polarised): from 79 s (bands at 112 k-points) to 3.7 min (bands at 331 k-points) on 16 vCPUs, summing to 31 min.", "BoltzTraP2, band interpolation and Boltzmann transport, 4 runs (18 atoms): from 4 s (18 bands, 112 irreducible k-points) to 36 s (20 bands, 2,318 irreducible k-points) on 4 vCPUs (Intel Xeon), summing to 52 s.", "Together these used 8.4 vCPU-hours."]}}